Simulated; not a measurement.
{"formula": "MnCo5Zn2", "space_group": "I4/mmm", "property": "magnetocrystalline anisotropy and orbital moments", "method": {"name": "r²SCAN with spin–orbit coupling, in the projected form, by second variation, summed by tetrahedra, without the spins' canting", "program": "dft", "known_error": "On 20 ferromagnetic metals in our tests, given their measured structures and orders, it had the measured easy direction for 16 and the anisotropy constant within a factor of two for 10, but another order can reverse its sign. r²SCAN has no unique form for spins that can tilt. On 60 random magnets with small cells, in the DFT code but with smearing, older PAW data and coarser k-meshes, the spin–orbit part in its multicollinear form, which we trust less, differed from the projected form's by a median of 21%, and had the other sign for 6."}, "notes": ["The anisotropy is for 0 K, and includes the dipolar energy. We haven't tested the orbital moments against measurements.", "The remaining notes are on the crystal's structure and ground state.", "r²SCAN puts the magnetic metals Cr, Fe and Co too low in energy beside many of their compounds, so one that has been made can seem unstable, most of all where that element is among its competing phases.", "r²SCAN can give a metal moments that are too large, or that the real one lacks, and can choose the wrong order."], "values": {"anisotropy_constant_MJ_per_m3": -0.96, "anisotropy_energy_meV_per_magnetic_atom": -0.093, "easy_plane_at_right_angles_to": "c", "direction_is_clear_of_the_k_point_error": true, "orbital_moments_μB": {"spins along c": {"Mn": 0.015, "Co1": 0.076, "Co2": 0.062}, "spins along a": {"Mn": 0.014, "Co1": 0.073, "Co2": 0.073}}}, "structure": {"cell": {"a": 4.051, "c": 11.364}, "sites": [["Mn", "2a", 0, 0, 0], ["Co", "2b", 0, 0, 0.5], ["Co", "8g", 0, 0.5, 0.1199], ["Zn", "4e", 0, 0, 0.25]], "relaxed_in": "r²SCAN", "starting_structure": "a calculated one from the Alexandria database"}, "ground_state": {"method": "r²SCAN", "program": "dft", "energy_above_hull_meV_per_atom": 67, "magnetic_order": "antiferromagnetic"}, "notes_on_the_results": {"notes": ["In the calculated order, spins are parallel out to 2.86 Å, and opposed in all of the Co2–Co2 pairs at 2.96 Å and in none at 3.95 Å. An element's sites are numbered as they come in the structure. The real crystal's pattern can be another.", "Spin–orbit coupling is added to the collinear state by second variation. In r²SCAN the spin moments within atomic spheres are Mn ±3.20, Co1 ±2.23, Co2 ±1.63 μB. The magnetic atoms are taken to be those of Mn, Co1 and Co2.", "The spins lie in the plane at right angles to c. Along c they cost 0.093 meV per magnetic atom more, so K = −0.96 MJ/m³, to within about 0.04 from the k-points and how they are summed.", "In meV per magnetic atom, the energy along a less that along c is made of +0.009 from spin–orbit coupling in second variation with smearing, −0.002 from removing the smearing and −0.101 from the dipolar fields between the atoms (without a sample's shape). Half the change in each element's spin–orbit energy is Mn +0.020, Co −0.013, Zn +0.003. That splits what two elements cause together equally between them, and would add up to the first part if second order were exact.", "Orbital moments are means over a site's atoms, projected on orthogonalised (Löwdin) atomic orbitals, in second variation, and positive where parallel to the atom's spin.", "The dipolar part is summed over the spin density of the run without spin–orbit coupling. It leaves out each atom's field on itself, taking an atom to be all the points that lie nearest to it. With touching spheres as the atoms, it would be −0.099 meV per magnetic atom, in place of −0.101.", "In its projected form, r²SCAN sees the spin density only along the direction that is being tested, so a tilt of the spins away from that direction has no exchange field. Symmetry lets the spins cant when they lie along some of these directions. The projected form leaves out the energy of that canting, which can exceed the whole anisotropy, and reverse its sign.", "The finest k-mesh has 1,600 points. The directions' energies are summed on it by tetrahedra, which have no smearing but converge more slowly with the k-mesh. The density, the spin and orbital moments and the elements' shares have a Gaussian smearing of 0.1 eV. The PAW data and the cutoff, of 561 eV, are the defaults of the DFT code."]}, "run_times": {"this_property": ["r²SCAN single point (16 atoms, 200 k-points, spin-polarised): 43 s on 4 vCPUs (Intel Xeon).", "NumPy and SciPy, dipolar sum over the spin density: 11 s on 4 vCPUs (Intel Xeon).", "r²SCAN single point with force-theorem magnetic anisotropy, continued from the converged state (16 atoms, 200 k-points, 1,600-point k-mesh for the non-self-consistent bands, spin-polarised): 12 min on 4 vCPUs (Intel Xeon).", "Together these used 53 vCPU-minutes."]}}